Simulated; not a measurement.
{"formula": "CuAuTeSe3", "space_group": "P2_1/m", "property": "Mössbauer parameters", "of": {"nucleus": "197Au"}, "method": {"name": "r²SCAN", "program": "dft", "known_error": "Those of linear gold(I) were 11 to 38% too small, and those of square-planar gold(III) up to 1.9 mm/s off, most of all where the measured one is near zero."}, "notes": ["Spin–orbit coupling is left out, which can move the gradients at and beside Au and Te. In our tests it moved some heavy elements' by next to nothing, and Bi's in Bi₂Se₃ by over half.", "The remaining notes are on the crystal's structure and ground state.", "The ground state's two gaps alone don't show whether spin–orbit coupling has inverted the bands.", "r²SCAN puts Cu's and Ag's filled d levels too high, so such a compound's gap is typically 0.6 to 1.1 eV too narrow, and can close."], "structure": {"cell": {"a": 4.752, "b": 7.524, "c": 8.282, "beta": 96.91}, "sites": [["Cu", "2e", 0.4282, 0.25, 0.3453], ["Au", "2a", 0, 0, 0], ["Te", "2e", 0.6301, 0.25, 0.069], ["Se", "2e", 0.5705, 0.25, 0.6304], ["Se", "4f", 0.106, 0.5036, 0.3043]], "relaxed_in": "r²SCAN", "starting_structure": "a calculated one, made by putting other elements into a structure from the Materials Project or the Crystallography Open Database and relaxing it with the learned potential PET-OMat"}, "values": {"sites": {"Au": {"isomer_shift_mm_per_s": null, "quadrupole_splitting_mm_per_s": 2.43, "Vzz_1e21_V_per_m2": 22.9, "asymmetry": 0.11, "Vzz_axis": "at 88° to its shortest bond (to Se)"}}}, "ground_state": {"method": "r²SCAN", "program": "dft", "energy_above_hull_meV_per_atom": 45, "magnetic_order": "none"}, "notes_on_the_results": {"notes": ["The parameters are for atoms at rest. Velocities are for the γ ray of 77.3 keV. The splitting has the sign of eQVzz, for the ground level's tabulated quadrupole moment Q of +547 mb (Stone, IAEA, INDC(NDS)-0833, 2021).", "At Au the isomer shift comes out as +2.00 mm/s.", "By Löwdin's projections in the DFT code, Au's d orbitals hold 9.53 electrons, and dxy + dx²−y² − (dxz + dyz)/2 − dz² is −0.31, with z along the axis of Vzz. These counts move charge from anions to cations, so they compare only between sites with like neighbours, and to about 0.03 electron. A positive imbalance makes Vzz more positive, but uneven p orbitals, which aren't counted, often outweigh it.", "The isomer shift is against a source in Pt, from the density at the nucleus by a straight line that is fitted to the measured shifts of 12 sites. It misses those by nearly a fifth of their range, so the shift isn't given as a value."]}, "run_times": {"this_property": ["r²SCAN single point with electric field gradients (12 atoms, 672 k-points): 63 s on 16 vCPUs (Intel Xeon).", "r²SCAN single point with electric field gradients on a coarser k-mesh as a check (12 atoms, 300 k-points): 67 s on 4 vCPUs (Intel Xeon).", "r²SCAN single point (12 atoms, 300 k-points): 24 s on 16 vCPUs (AMD EPYC).", "Together these used 28 vCPU-minutes."]}}